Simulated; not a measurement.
{"formula": "Mg3(PO4)2", "space_group": "P2_1/c", "property": "band gap", "method": {"name": "HSE06, without phonons or spin–orbit coupling, but for the values that name the coupling", "program": "dft"}, "notes": ["HSE06's band edges were sought on its k-mesh, at points where the ground state's bands lie at or near their edges, and where its own levels pointed to a narrower gap. So a place that symmetry doesn't fix is usually taken from those bands, and is only rough.", "Coordinates of k are in the reciprocal axes of the conventional cell."], "values": {"band_gap_eV": 7.13, "gap_type": "indirect", "valence_top_at": "near k = (0, 0, 0.33)", "conduction_bottom_at": "Γ", "least_direct_gap_eV": 7.16, "least_direct_gap_at": "Γ", "band_gap_with_spin_orbit_eV": 7.13}, "structure": {"cell": {"a": 5.084, "b": 8.209, "c": 8.848, "beta": 120.92}, "sites": [["Mg", "2a", 0, 0, 0], ["Mg", "4e", 0.0118, 0.1435, 0.6076], ["P", "4e", 0.3363, 0.6952, 0.301], ["O", "4e", 0.1823, 0.6355, 0.7394], ["O", "4e", 0.1922, 0.5752, 0.145], ["O", "4e", 0.26, 0.6449, 0.4416], ["O", "4e", 0.3173, 0.1989, 0.1234]], "relaxed_in": "r²SCAN", "starting_structure": "a measured one from the Crystallography Open Database"}, "ground_state": {"method": "r²SCAN", "program": "dft", "energy_above_hull_meV_per_atom": 0, "band_gap_eV": 5.94, "magnetic_order": "none"}, "notes_on_the_results": {"notes": ["At their nearest, the two edges' k-points lie 0.28 Å⁻¹ apart.", "Spin–orbit coupling doesn't change the gap in r²SCAN on this structure, and so is taken not to change HSE06's."], "on_the_method": {"known_error": "In our tests on 19 crystals other than halides to which it gave over 6 eV, HSE06 missed the measured gap, mostly an edge of absorption, by 0.65 eV on average, and was usually too narrow."}}, "run_times": {"this_property": ["HSE06 single point with band energies (26 atoms, 20 k-points, bands at 2 k-points): 77 s on 16 vCPUs (Intel Xeon).", "r²SCAN+SOC single point with band energies (26 atoms, 36 k-points, with a search for the band edges): 8.4 min on 16 vCPUs (AMD EPYC).", "Together these used 2.6 vCPU-hours.", "Of these, the runs added for a study of the band edges with spin–orbit coupling used 2.2 vCPU-hours."]}}